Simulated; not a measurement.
{"formula": "EuTiO3", "space_group": "Pm-3m", "property": "the gap and the moments in HISS, a hybrid with two range separations", "method": {"name": "a middle-range hybrid, starting from the crystal as relaxed in r²SCAN", "program": "our DFT code", "run_in": "HISS", "in_general": "HISS has exact exchange only at middle range (Lucero et al., 2012). Spin–orbit coupling and zero-point motion are left out. Allowing for those, in our tests it usually beat HSE06 in main-group semiconductors above 1.5 eV (tetrahedral ones mostly within 0.3), copper and silver halides, and wide-gap ionic crystals, though there it stays too narrow. Narrower gaps were too wide, and transition-metal oxides' by up to 3 eV. Our DFT code gives the levels and the moments, and our own scripts find the band edges among them.", "caveats": ["The ground state's runs didn't search the filling of the open d or f shell, so a state of lower energy, perhaps with a gap, may have been missed.", "With divalent europium a hybrid's gap can depend on the code. In HSE06, on the same structures of 18 such crystals, VASP's gap was 6 to about 75% narrower than that of our DFT code, with a median of 13%. The difference was mostly about 0.2 eV, so it matters most in narrow gaps. Our DFT code is probably nearer to HSE06's own result, since its all-electron and PAW gaps agreed within 3% in three such crystals, though no independent code has confirmed that.", "The authors of HISS fitted its three parameters partly to the band gaps of a small set of solids, and this crystal may have been among them."]}, "notes": ["Our DFT code calculated the crystal as relaxed in r²SCAN, with no atom moved and in its magnetic order, in HISS, which has exact exchange only at middle range, on PBE: at most 36%, where two electrons are 0.8 Å apart, and none where they meet or are far apart."], "values": {"band_gap_by_HISS_in_eV": 1.15, "excess_of_the_least_direct_gap_over_the_band_gap_by_HISS_in_eV": 0}, "structure": {"cell": {"a": 3.899}, "sites": [["Eu", "1a", 0, 0, 0], ["Ti", "1b", 0.5, 0.5, 0.5], ["O", "3c", 0, 0.5, 0.5]], "relaxed_in": "r²SCAN", "starting_structure": "a measured one from the Crystallography Open Database"}, "notes_on_the_results": {"notes": ["Band gap (HISS): 1.15 eV, direct. That is in the zone of the magnetic cell, which is twice as large as the crystal's primitive cell and folds its bands. With divalent europium the gap in other hybrids depends on the code: VASP's is usually narrower than our DFT code's.", "Band gap (r²SCAN): none, as the valence and conduction bands overlap, by at least 0.05 eV. The density of states at the Fermi level, averaged over about 0.1 eV, is 0.26 per eV per atom. But r²SCAN puts europium's filled 4f states too high, which often closes a gap. The electrons here nearly fill whole bands, so the real crystal may well be a semiconductor.", "Moments in HISS: Eu 6.84 (6.68 before) μB, with a net moment of 0.00 μB per formula unit."]}, "run_times": {"this_calculation": ["Our DFT code, HISS single point with band energies, 2 runs (10 atoms, 5×5×5 k-mesh, spin-polarised): 88 s (bands at 2 k-points) and 2.1 min (bands at 3 k-points) on 16 vCPUs."]}}